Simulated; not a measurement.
{"title": "Selective deposition: binding and first reactions of Mo(CO)₆ [hexacarbonylmolybdenum] on hydroxylated wurtzite ZnO(0001), with 5.6 bridging OH per nm²", "notation": "A star marks what is bound to the surface. CO is carbonyl.", "series": [{"series": "Selective deposition: Mo(CO)₆ [hexacarbonylmolybdenum] on each surface", "what_changes": "the surface"}, {"series": "Selective deposition: each precursor on hydroxylated wurtzite ZnO(0001), with 5.6 bridging OH per nm²", "what_changes": "the precursor"}], "method": {"slab": "The slab was cut from the bulk crystal, with 4 bilayers, of which the lowest 2 are held. It has one OH for every two top Zn, at places that were sought with the learned potential PET-MAD and ranked in r²SCAN+rVV10. Its back has H on half of the O, which fills its bands. For this record DFT relaxed all but the 54 held atoms of the slab's 114 (Zn₄₈H₁₂O₅₄), in a periodic cell of 11.17 by 11.17 Å at 120° (1.08 nm²) that is 32.5 Å high.", "dft": "Plane-wave PAW DFT, with a cutoff of 540 eV (around which the plane waves fade out), the Γ point alone, Gaussian smearing of 0.01 eV and a dipole correction. Each gas is one molecule in a box, at the same cutoff. Structures were converged on r²SCAN+rVV10's own forces, to 0.03 eV/Å unless a doubt says otherwise, by our optimiser, in which a learned potential only chooses the next point. Each energy is then a single point with a search for lower electronic states, magnetic ones included. The values in HSE06-D3(BJ), optB88-vdW, rev-vdW-DF2 and ωB97M-V are such single points on r²SCAN+rVV10's structures, and not those methods' own minima or saddles. ωB97M-V was run only where r²SCAN+rVV10 gives the slab a gap of over 1.2 eV in all the states concerned.", "search_for_poses": "Poses of the whole molecule were proposed by the learned potential PET-MAD-S 1.6.0 and another learned potential, from 240 starts and by brief heating. DFT relaxed 9 of the lowest. The bound state is the lowest that stayed whole, of those and of the reactions' own starts, and a lower one may exist.", "search_for_reactions": "The sorts of reaction were chosen by rule, from the molecule's groups and the face's sites. Each was searched with the potential PET-MAD (PET-MAD-S 1.6, learned from r²SCAN without spin), with D3(BJ) added, from many docked starts at a few sites of each kind and from the lowest poses, by climbing from half-made bonds and by driving them. A second search with a learned potential proposed further paths. DFT followed the likeliest paths of the likeliest sorts, going by their tops and by how firmly their products are held. A product is its own path's, and a lower one may lie at another site. A saddle has a negative curvature in DFT, and was followed down on both sides. No barrier was searched for between the gas, the bound state and a path's own start. A lower path, or another reaction altogether, may exist.", "warnings": "The optimiser's points go through the program's interface for dynamics, which can warn of a trajectory's energy whenever the search jumps to an unrelated structure. A real change of electronic state at a given structure shows against its single point, and is then listed as a doubt.", "states": "All of these are r²SCAN+rVV10's, unless a key names another method. An atom's number is its place in the cell, and a bonded neighbour is any atom within about 1.3 times the sum of the covalent radii, which at a saddle can be a mere contact. Energies count from the surface before the step, with any arriving gas far away. An imaginary wavenumber is from DFT's curvature along a direction that the optimiser's model gave, so its size is a lower limit. A slab's gap and edges are those of the whole thin slab at its k-points, surface states and underside included, so they aren't the material's own. Where a molecule has no bound empty level, its LUMO is a state of its box. The dipole is the whole cell's, and is positive where its positive end is on top. Lists of vibrations hold the other atoms still, and so can give a smaller imaginary one. Positions are those of the molecule and the atoms that hold it, with the vacuum along +z."}, "known_errors": ["This method's transition states missed our check against measurements: r²SCAN+rVV10 put 18 of 19, mostly of small molecules on silicon and metals, lower against the gas than experiments do, and was off by 0.38 eV on average (76% of their mean size, or 3.7 decades in a rate at 250 °C), and rev-vdW-DF2 by 0.30 eV (59%). A second check judged r²SCAN+rVV10's mean errors by pass marks that we fixed beforehand. Its measurements are mostly of small molecules, and its desorptions mostly of weakly bound ones, near 200 K. The 55 free-energy barriers to desorption from metals were 22% off, mostly too high, which passes, but is no better than guessing one value for all (rev-vdW-DF2 was 30% off, mostly too low, and misses). Without Au and Ag r²SCAN+rVV10's error is 32%, which would miss. The 31 on bare oxides and graphite were 18% off, which passes (rev-vdW-DF2 was 29% off, and misses). The 20 prefactors of desorption were 1.5 decades off, mostly too high, which only just passes, but is no better than guessing one value for all. The 16 free-energy barriers to a first reaction on metals were 26% off, mostly too low, which misses (rev-vdW-DF2 was 26% off, mostly too low, and misses). The 14 free-energy barriers to a layer's decomposition on metals were 51% off, mostly too high, which misses, and is no better than guessing one value for all (rev-vdW-DF2 was 50% off, and misses). The worst was four times too high, in a perfect layer that left its fragments no free site, and 3 more layers gave no value. The 10 chances that a precursor reacts at a collision were 4.2 decades off, too high in 8, which misses, and is no better than guessing one value for all (rev-vdW-DF2 was 4.0 decades off, too high in 8, and misses). About half of those references are our estimates from the dose that saturates a face, whereas the calculation is for its best site. The 12 chances that H₂ or CH₄ reacts at a collision with a metal were 1.6 decades off, too high in 12, which passes (rev-vdW-DF2 was 1.0 decades off, too high in 10, and passes). The 43 full layers' densities were 27% off, which misses. On metals the outcome was right for 42 of 43 molecules that react on heating, and 18 of 27 that leave whole, which misses. Another 5 of its slowest cases hadn't ended. No rate was checked for a precursor of Mo, Ru or Hf, on a native oxide, or for any precursor on a layer.", "In r²SCAN+rVV10, 39 bound states moved by 0.02 eV on average (1% of the binding), and by 0.2 eV at most. The tops of 34 fastest reactions moved by 0.11 eV (11% of the barrier): four were lower by 0.1 to 0.5 eV, and three were higher, the worst by 0.8 and 1.2 eV. Once a slower reaction's top fell by 0.5 eV, which made it the fastest. Both searches share their potentials and their rules for sites, so they can miss the same path.", "Outside the rates, energies are electronic ones, extrapolated to no smearing, with no zero-point, thermal or entropy terms and no spin–orbit coupling. They hold for this slab and coverage, and the slab's size wasn't varied for this case.", "The face is one ideal slab, without steps, defects or impurities other than any that its description names, and it carries one such molecule in each cell.", "These are calculated steps on ideal slabs, and no forecast of whether or where a film grows, even where the methods agree. A rule that we built on such steps called 22 of 50 published cases of selective deposition rightly (44%), where always saying “no selectivity” gets 25."], "doubts": ["The slab is undoped, so the field of the crystal's spontaneous polarisation isn't screened by carriers."], "binding": {"value": {"quantity": "adsorption energy, which is negative where it binds. With its sign turned it's the barrier to desorption, if none lies in the way of adsorption", "eV": {"r²SCAN+rVV10": -0.59, "HSE06-D3(BJ)": -0.62, "optB88-vdW": -0.57, "rev-vdW-DF2": -0.32, "ωB97M-V": -0.59}, "agreement": "The slab's 5 methods with dispersion agree on the sign, and span 0.30 eV, or 51% of r²SCAN+rVV10's value."}, "relaxed_poses_above_the_lowest_in_r²SCAN+rVV10_eV": "0.00 (it reacted), 0.00 (it reacted), 0.03 (it reacted), 0.17 (it reacted), 0.17 (it reacted), 0.26 (it reacted), 0.55 (it reacted), 0.81, 0.81. These are the relaxations' own energies, before any search for a lower magnetic state.", "held_by": "no bond or hydrogen bond, going by distances", "shortest_distances_Å": {"its O to the face's Zn": 3.0}, "states": {"the surface alone": {"bonded_neighbours_Å": {"Zn91": "O87 1.98, O79 2.05, O82 2.05, O105 2.20, O108 2.21", "Zn92": "O85 1.98, O83 2.05, O80 2.06, O106 2.20, O103 2.20"}, "bader_charges_e": {"Zn91": 1.34, "Zn92": 1.34}, "gap_eV": {"r²SCAN+rVV10": 1.57, "HSE06-D3(BJ)": 2.86}, "band_edges_from_the_vacuum_eV": {"r²SCAN+rVV10": {"highest_filled": -4.23, "lowest_empty": -2.67}, "HSE06-D3(BJ)": {"highest_filled": -4.99, "lowest_empty": -2.13}}, "dipole_e_Å": 0.35}, "the free molecule": {"bonded_neighbours_Å": {"Mo115": "C124 2.05, C116 2.05, C122 2.05, C120 2.05, C118 2.05, C126 2.05", "O117": "C116 1.14", "O125": "C124 1.14"}, "bader_charges_e": {"Mo115": 1.45, "O117": -1.18, "O125": -1.18}, "homo_lumo_gap_eV": {"r²SCAN+rVV10": 3.91, "HSE06-D3(BJ)": 4.64}}, "the bound molecule": {"bonded_neighbours_Å": {"Zn91": "O87 1.98, O79 2.05, O82 2.06, O108 2.19, O105 2.22", "Zn92": "O85 1.98, O83 2.05, O80 2.06, O103 2.19, O106 2.22", "Mo115": "C118 2.05, C126 2.05, C122 2.05, C120 2.05, C116 2.07, C124 2.07", "O117": "C116 1.14", "O125": "C124 1.14"}, "bader_charges_e": {"Zn91": 1.35, "Zn92": 1.35, "Mo115": 1.46, "O117": -1.19, "O125": -1.19, "sum over the atoms from the gas": -0.06}, "gap_eV": {"r²SCAN+rVV10": 1.6, "HSE06-D3(BJ)": 2.89}, "dipole_e_Å": 0.21}}, "vibrations": {"method": "r²SCAN+rVV10, harmonic, with imaginary wavenumbers written as negative", "moving_atoms": "C6MoO6", "zero_point_energy_less_the_reactants_eV": 0.01, "wavenumbers_per_cm": [2156, 2059, 2057, 2046, 2026, 2018, 620, 617, 612, 530, 528, 521, 483, 482, 481, 423, 410, 404, 388, 388, 375, 342, 339, 337, 111, 105, 97, 94, 85, 81, 67, 65, 64, 46, 36, 31, 30, 18, 13]}, "positions_Å": "O79 1.80 -0.04 14.97; O80 1.79 6.41 14.98; O82 1.79 3.19 14.97; O83 1.80 9.65 14.97; O85 -1.05 8.04 14.60; O87 -1.05 1.57 14.60; Zn91 0.67 1.57 15.57; Zn92 0.67 8.04 15.57; O103 -0.31 9.64 16.70; O105 -0.33 3.19 16.71; O106 -0.34 6.42 16.71; O108 -0.31 -0.03 16.70; Mo115 2.33 4.81 19.83; C116 2.39 3.23 18.50; O117 2.45 2.26 17.90; C118 2.28 3.40 21.31; O119 2.26 2.63 22.16; C120 0.28 4.81 19.73; O121 -0.86 4.80 19.67; C122 4.38 4.81 19.85; O123 5.52 4.81 19.85; C124 2.38 6.39 18.50; O125 2.44 7.36 17.90; C126 2.28 6.22 21.31; O127 2.26 6.99 22.15"}, "reactions": [{"sort": "a reaction in which the face's O–H bond parts", "equation": "Mo(CO)₆ → MoC₆O₆*, with new covalent bonds, and then H₂O leaves to the gas, having formed from the face's own OH groups", "reacting_bonds": {"where_the_path's_search_began": "as in a pose that reacted while it was relaxed", "bonds_to_form": ["C116–O108"], "bonds_to_break": ["O108–H114"]}, "outcome": "One saddle was found on the path. The product has a lower form, which a learned potential found and DFT relaxed, and the way to it wasn't calculated. The reaction energy is that form's. The by-product was then taken away and the rest relaxed by DFT, with no saddle for its leaving searched for.", "doubts": ["Some of these results are doubtful; see the notes after them."], "values": [{"quantity": "barrier, from the bound molecule to the highest saddle", "eV": {"r²SCAN+rVV10": 0.29, "HSE06-D3(BJ)": 0.3, "optB88-vdW": 0.27, "rev-vdW-DF2": 0.24, "ωB97M-V": 0.49}, "agreement": "The slab's 5 methods with dispersion span 0.25 eV, or 86% of r²SCAN+rVV10's value."}, {"quantity": "energy of the highest saddle, from the reactants apart", "eV": {"r²SCAN+rVV10": -0.3, "HSE06-D3(BJ)": -0.32, "optB88-vdW": -0.3, "rev-vdW-DF2": -0.08, "ωB97M-V": -0.1}, "agreement": "The slab's 5 methods with dispersion agree on the sign, and span 0.24 eV, or 80% of r²SCAN+rVV10's value."}, {"quantity": "reaction energy with all the products on the surface, from the reactants apart", "eV": {"r²SCAN+rVV10": -1.46, "HSE06-D3(BJ)": -1.64, "optB88-vdW": -1.28, "rev-vdW-DF2": -1.14}, "agreement": "The slab's 4 methods with dispersion agree on the sign, and span 0.50 eV, or 34% of r²SCAN+rVV10's value."}, {"quantity": "reaction energy with the by-product in the gas, from the reactants apart", "eV": {"r²SCAN+rVV10": -0.34, "HSE06-D3(BJ)": -0.52, "optB88-vdW": -0.22, "rev-vdW-DF2": -0.12}, "agreement": "The slab's 4 methods with dispersion agree on the sign, and span 0.40 eV, or 118% of r²SCAN+rVV10's value."}, {"quantity": "desorption energy of the by-product, which includes the surface's relaxation afterwards, with no barrier searched for", "eV": {"r²SCAN+rVV10": 1.11, "HSE06-D3(BJ)": 1.11, "optB88-vdW": 1.06, "rev-vdW-DF2": 1.02}, "agreement": "The slab's 4 methods with dispersion agree on the sign, and span 0.09 eV, or 8% of r²SCAN+rVV10's value."}], "notes": ["Where two minima follow each other on the path, the saddle between them wasn't located. They can differ in conformation or in bonding."], "states": [{"state": "the path's start", "is": "a minimum", "energy_eV": -0.54, "lengths_Å": {"C116–O108": 3.55, "O108–H114": 0.96}}, {"state": "intermediate 1", "is": "a minimum", "energy_eV": -0.59, "lengths_Å": {"C116–O108": 3.66, "O108–H114": 0.96}, "bonded_neighbours_Å": {"O108": "H114 0.96, Zn101 2.12, Zn91 2.18, Zn96 2.20", "H114": "O108 0.96", "C116": "O117 1.14, Mo115 2.05"}, "bader_charges_e": {"O108": -1.24, "H114": 0.54, "C116": 0.92, "sum over the atoms from the gas": -0.06}, "gap_eV": {"r²SCAN+rVV10": 1.6, "HSE06-D3(BJ)": 2.89}, "dipole_e_Å": 0.21}, {"state": "the saddle", "is": "a saddle", "energy_eV": -0.3, "lengths_Å": {"C116–O108": 1.87, "O108–H114": 0.98}, "angles_deg": {"H114–O108–C116": 106}, "imaginary_wavenumber_per_cm": 103, "bonded_neighbours_Å": {"O108": "H114 0.98, Zn91 2.13, Zn101 2.15", "H114": "O108 0.98", "C116": "O117 1.16, Mo115 2.18"}, "bader_charges_e": {"O108": -1.15, "H114": 0.6, "C116": 1.03, "sum over the atoms from the gas": -0.28}, "gap_eV": {"r²SCAN+rVV10": 1.63, "HSE06-D3(BJ)": 2.76}, "dipole_e_Å": -0.55, "other_bonds_since_the_reactants": "Zn91–O105 and Zn96–O108 parted"}, {"state": "the path's end", "is": "a minimum", "energy_eV": -1.26, "lengths_Å": {"C116–O108": 1.31, "O108–H114": 1.54}, "bonded_neighbours_Å": {"O108": "C116 1.31, Zn91 1.99", "H114": "O105 1.02", "C116": "O117 1.26, O108 1.31, Mo115 2.28"}, "bader_charges_e": {"O108": -1.27, "H114": 0.66, "C116": 1.29, "sum over the atoms from the gas": -0.31}, "gap_eV": {"r²SCAN+rVV10": 1.22, "HSE06-D3(BJ)": 2.02}, "dipole_e_Å": -0.86, "other_bonds_since_the_reactants": "Zn96–O117 and O105–H114 formed, and Zn91–O105, Zn94–O105, Zn96–O108 and Zn101–O108 parted"}, {"state": "the settled product", "bonded_neighbours_Å": {"O108": "C116 1.29, Zn91 2.03", "H114": "O105 0.98", "C116": "O108 1.29, O117 1.30, Mo115 2.26"}, "bader_charges_e": {"O108": -1.26, "H114": 0.63, "C116": 1.24}, "gap_eV": {"r²SCAN+rVV10": 0.98, "HSE06-D3(BJ)": 1.74}, "dipole_e_Å": -1.07}, {"state": "the product without its by-product", "bonded_neighbours_Å": {"O108": "C116 1.27, Zn91 1.99", "C116": "O108 1.27, O117 1.31, Mo115 2.25"}, "bader_charges_e": {"O108": -1.26, "C116": 1.31}, "gap_eV": {"r²SCAN+rVV10": 1.12, "HSE06-D3(BJ)": 1.9}, "dipole_e_Å": -0.95}], "vibrations_at_its_top": {"method": "r²SCAN+rVV10, harmonic, with imaginary wavenumbers written as negative", "moving_atoms": "C6HMoO7", "zero_point_energy_less_the_reactants_eV": 0.02, "wavenumbers_per_cm": [3425, 2121, 2046, 2017, 1985, 1953, 1893, 998, 852, 632, 619, 612, 561, 540, 538, 531, 489, 484, 436, 427, 423, 406, 392, 389, 359, 343, 339, 295, 269, 199, 117, 94, 84, 83, 82, 79, 71, 57, 52, 49, 36, 21, 17, 14, -63]}, "positions_Å": {"the saddle": "Zn91 6.34 11.20 15.37; Zn101 3.71 9.77 15.31; O108 5.12 10.27 16.86; H114 4.88 11.16 17.20; Mo115 3.83 9.34 19.71; C116 5.55 9.25 18.37; O117 6.58 8.77 18.14; C118 2.78 10.69 18.62; O119 2.15 11.44 18.02; C120 4.73 10.89 20.72; O121 5.22 11.78 21.25; C122 2.96 7.87 18.61; O123 2.46 7.06 17.96; C124 4.83 7.95 20.85; O125 5.37 7.17 21.49; C126 2.30 9.27 21.04; O127 1.44 9.21 21.79", "the product without its by-product": "Zn91 6.47 11.23 15.47; Zn96 6.29 7.96 15.55; Zn99 3.55 12.82 15.16; Zn101 3.71 9.62 15.32; O108 6.10 11.22 17.42; Mo115 3.67 10.53 19.30; C116 5.21 10.35 17.67; O117 5.07 9.33 16.86; C118 3.24 12.07 18.13; O119 3.21 12.96 17.37; C120 4.94 11.77 20.35; O121 5.65 12.46 20.93; C122 2.58 9.14 18.34; O123 2.05 8.25 17.81; C124 4.73 8.91 20.00; O125 5.38 7.99 20.22; C126 2.23 10.73 20.72; O127 1.39 10.86 21.50"}, "notes_on_the_results": {"doubts": ["Its by-product was taken away and the rest relaxed. A short scan of any bond that held it met nothing harder than the reaction itself, but no saddle was searched for, so the rate is an upper limit."]}}, {"sort": "loss of its CO to the gas", "equation": "Mo(CO)₆ → Mo(CO)₅* + CO", "reacting_bonds": {"where_the_path's_search_began": "at an OH bonded to three Zn", "bonds_to_form": ["Mo115–O103"], "bonds_to_break": ["Mo115–C118"]}, "outcome": "One saddle was found on the path.", "values": [{"quantity": "barrier, from the bound molecule to the highest saddle", "eV": {"r²SCAN+rVV10": 0.92, "HSE06-D3(BJ)": 0.96, "optB88-vdW": 0.87, "rev-vdW-DF2": 0.9, "ωB97M-V": 1.04}, "agreement": "The slab's 5 methods with dispersion span 0.17 eV, or 18% of r²SCAN+rVV10's value."}, {"quantity": "energy of the highest saddle, from the reactants apart", "eV": {"r²SCAN+rVV10": 0.33, "HSE06-D3(BJ)": 0.34, "optB88-vdW": 0.31, "rev-vdW-DF2": 0.58, "ωB97M-V": 0.45}, "agreement": "The slab's 5 methods with dispersion agree on the sign, and span 0.27 eV, or 82% of r²SCAN+rVV10's value."}, {"quantity": "reaction energy with all the products on the surface, from the reactants apart", "eV": {"r²SCAN+rVV10": -0.55, "HSE06-D3(BJ)": -0.58, "optB88-vdW": -0.49, "rev-vdW-DF2": -0.19, "ωB97M-V": -0.43}, "agreement": "The slab's 5 methods with dispersion agree on the sign, and span 0.39 eV, or 71% of r²SCAN+rVV10's value."}, {"quantity": "reaction energy with the by-product in the gas, from the reactants apart", "eV": {"r²SCAN+rVV10": -0.2, "HSE06-D3(BJ)": -0.34, "optB88-vdW": -0.19, "rev-vdW-DF2": 0.03, "ωB97M-V": -0.18}, "agreement": "The slab's 5 methods with dispersion lie on both sides of zero, and span 0.37 eV, or 185% of r²SCAN+rVV10's value."}, {"quantity": "desorption energy of the by-product, which includes the surface's relaxation afterwards, with no barrier searched for", "eV": {"r²SCAN+rVV10": 0.35, "HSE06-D3(BJ)": 0.24, "optB88-vdW": 0.3, "rev-vdW-DF2": 0.22, "ωB97M-V": 0.26}, "agreement": "The slab's 5 methods with dispersion agree on the sign, and span 0.13 eV, or 37% of r²SCAN+rVV10's value."}], "states": [{"state": "the saddle", "is": "a saddle", "energy_eV": 0.33, "lengths_Å": {"Mo115–O103": 2.7, "Mo115–C118": 2.59}, "angles_deg": {"C118–Mo115–O103": 53}, "imaginary_wavenumber_per_cm": 177, "bonded_neighbours_Å": {"O103": "H109 0.98, Zn97 2.10, Zn95 2.16", "Mo115": "C124 1.94, C116 2.02, C122 2.05, C120 2.06, C126 2.07, C118 2.59", "C118": "O119 1.14, Mo115 2.59"}, "bader_charges_e": {"O103": -1.23, "Mo115": 1.49, "C118": 1.12}, "gap_eV": {"r²SCAN+rVV10": 1.51, "HSE06-D3(BJ)": 2.36}, "dipole_e_Å": -0.51, "other_bonds_since_the_reactants": "Zn92–O103 and Zn95–O107 parted"}, {"state": "the path's end", "is": "a minimum", "energy_eV": -0.55, "lengths_Å": {"Mo115–O103": 2.25, "Mo115–C118": 4.64}, "bonded_neighbours_Å": {"O103": "H109 1.00, Zn95 2.11, Zn97 2.12, Mo115 2.25", "Mo115": "C124 1.97, C116 2.02, C120 2.03, C122 2.05, C126 2.07, O103 2.25", "C118": "O119 1.13, Zn91 2.40"}, "bader_charges_e": {"O103": -1.29, "Mo115": 1.52, "C118": 1.17}, "gap_eV": {"r²SCAN+rVV10": 1.49, "HSE06-D3(BJ)": 2.35}, "dipole_e_Å": -0.71, "other_bonds_since_the_reactants": "Zn91–C118 formed, and Zn92–O103, Zn93–O107 and Zn95–O107 parted"}, {"state": "the surface after the step", "is": "a minimum", "lengths_Å": {"Mo115–O103": 2.24}, "bonded_neighbours_Å": {"O103": "H109 1.02, Zn95 2.09, Zn97 2.11, Mo115 2.24", "Mo115": "C124 1.97, C116 2.02, C120 2.03, C122 2.05, C126 2.07, O103 2.24"}, "bader_charges_e": {"O103": -1.3, "Mo115": 1.53}, "gap_eV": {"r²SCAN+rVV10": 1.4, "HSE06-D3(BJ)": 2.27}, "band_edges_from_the_vacuum_eV": {"r²SCAN+rVV10": {"highest_filled": -5.84, "lowest_empty": -4.44}, "HSE06-D3(BJ)": {"highest_filled": -6.21, "lowest_empty": -3.95}}, "dipole_e_Å": -0.74, "other_bonds_since_the_reactants": "Zn92–O103, Zn93–O107 and Zn95–O107 parted"}]}], "rates": {"about": "Rates are by transition-state theory, from each named method's energies on r²SCAN+rVV10's structures, with a value for each temperature. The spread is the range of the methods' logarithms. rev-vdW-DF2 and optB88-vdW are close kin, so their agreement shows little. Gases are ideal, with their translation, rigid rotation, symmetry number and spin. Calculated vibrations are r²SCAN+rVV10's harmonic ones, of the whole molecule and of the surface's light atoms that it engages. A small imaginary one counts as real, and any under 50 cm⁻¹ is raised to that. Every site is taken to cover 0.2 nm², to match the calculated one, to ignore its neighbours and to trap each molecule that strikes it while it's empty. Desorption follows from that by detailed balance. “At once” marks a constant over kT/h, about 10¹³ s⁻¹, where this theory fails and no spread is given. A reaction's rate is how fast an unreacted site is converted for good, if that were its only reaction. A product can fall back until its by-product leaves, or until a further step uses it up, which is assumed to take a second. Only the time that a site spends unreacted is counted, so a rate can exceed that step's. The rate includes the wait for a molecule, so it can't exceed the collisions, and methods that all reach that limit may still differ on the barrier. Tunnelling, other conformers and a weakly bound molecule's free gliding are left out, so the spread isn't the whole error. These are single steps on an ideal face, and not rates of growth.", "celsius": [150, 250, 350, 450], "gas_pressure_Pa": 10, "log10_collisions_with_a_site_per_second": [4.2, 4.2, 4.1, 4.1], "the_whole_molecule": {"vibrations": "calculated", "entropy_of_adsorption_J_per_mol_K_at_250_C_and_1_bar": -171, "desorption": {"log10_prefactor_per_second_at_250_C": 16.9, "arrhenius_activation_energy_eV_at_250_C": {"r²SCAN+rVV10": 0.48, "optB88-vdW": 0.46, "HSE06-D3(BJ)": 0.51, "ωB97M-V": 0.48}, "log10_rate_constant_per_second": {"r²SCAN+rVV10": [11.2, 12.3, 13.0, "at once"], "rev-vdW-DF2": ["at once", "at once", "at once", "at once"], "optB88-vdW": [11.4, 12.5, "at once", "at once"], "HSE06-D3(BJ)": [10.8, 12.0, 12.7, "at once"], "ωB97M-V": [11.2, 12.3, 13.0, "at once"]}}, "log10_share_of_sites_taken_if_it_did_not_react": {"r²SCAN+rVV10": [-7.0, -8.1, -8.9, -9.4], "rev-vdW-DF2": [-10.2, -10.7, -11.1, -11.3], "optB88-vdW": [-7.2, -8.3, -9.1, -9.6], "HSE06-D3(BJ)": [-6.6, -7.8, -8.6, -9.2], "ωB97M-V": [-7.0, -8.1, -8.9, -9.4], "spread": [3.6, 2.9, 2.5, 2.1]}}, "reactions": [{"equation": "Mo(CO)₆ → MoC₆O₆*, with new covalent bonds, and then H₂O leaves to the gas, having formed from the face's own OH groups", "vibrations": "calculated", "over_its_transition_state_from_the_bound_molecule": {"log10_prefactor_per_second_at_250_C": 12.0, "arrhenius_activation_energy_eV_at_250_C": {"r²SCAN+rVV10": 0.27, "rev-vdW-DF2": 0.23, "optB88-vdW": 0.26, "HSE06-D3(BJ)": 0.28}, "log10_rate_constant_per_second": {"r²SCAN+rVV10": [8.7, 9.4, 9.8, 10.1], "rev-vdW-DF2": [9.3, 9.8, 10.2, 10.4], "optB88-vdW": [8.9, 9.5, 9.9, 10.2], "HSE06-D3(BJ)": [8.6, 9.3, 9.7, 10.0], "spread": [0.7, 0.5, 0.5, 0.4]}}, "log10_reverse_rate_constant_per_second": {"r²SCAN+rVV10": [0.5, 3.1, 4.8, 6.1], "rev-vdW-DF2": [1.6, 3.9, 5.6, 6.8], "optB88-vdW": [2.5, 4.7, 6.2, 7.3], "HSE06-D3(BJ)": [-1.4, 1.6, 3.6, 5.0], "spread": [3.9, 3.1, 2.6, 2.3]}, "desorption_of_its_by_product": {"log10_prefactor_per_second_at_250_C": 16.6, "arrhenius_activation_energy_eV_at_250_C": {"r²SCAN+rVV10": 1.01, "rev-vdW-DF2": 0.92, "optB88-vdW": 0.96, "HSE06-D3(BJ)": 1.01}, "log10_rate_constant_per_second": {"r²SCAN+rVV10": [4.5, 6.8, 8.4, 9.5], "rev-vdW-DF2": [5.6, 7.7, 9.1, 10.1], "optB88-vdW": [5.2, 7.3, 8.8, 9.9], "HSE06-D3(BJ)": [4.5, 6.8, 8.4, 9.5], "spread": [1.1, 0.9, 0.7, 0.6]}}, "log10_chance_that_a_colliding_molecule_reacts_before_it_leaves": {"r²SCAN+rVV10": [-2.4, -2.9, -3.2, -3.4], "rev-vdW-DF2": [-5.1, -5.1, -5.0, -5.0], "optB88-vdW": [-2.5, -3.0, -3.3, -3.5], "HSE06-D3(BJ)": [-2.2, -2.7, -3.1, -3.3], "spread": [2.9, 2.4, 1.9, 1.7]}, "log10_rate_per_site_per_second_if_it_were_the_only_reaction": {"r²SCAN+rVV10": [1.8, 1.2, 0.9, 0.7], "rev-vdW-DF2": [-0.9, -0.9, -0.9, -0.9], "optB88-vdW": [1.7, 1.2, 0.8, 0.6], "HSE06-D3(BJ)": [2.0, 1.4, 1.1, 0.8], "spread": [2.9, 2.3, 2.0, 1.7]}}, {"equation": "Mo(CO)₆ → Mo(CO)₅* + CO", "vibrations": "calculated", "over_its_transition_state_from_the_bound_molecule": {"log10_prefactor_per_second_at_250_C": 13.1, "log10_rate_constant_per_second": {"r²SCAN+rVV10": [2.4, 4.4, 5.8, 6.8], "rev-vdW-DF2": [2.6, 4.6, 6.0, 7.0], "optB88-vdW": [2.9, 4.9, 6.2, 7.1], "HSE06-D3(BJ)": [1.9, 4.0, 5.5, 6.5], "ωB97M-V": [1.0, 3.3, 4.9, 6.0], "spread": [1.9, 1.6, 1.3, 1.1]}}, "log10_rate_per_site_per_second_if_it_were_the_only_reaction": {"r²SCAN+rVV10": [-4.6, -3.7, -3.1, -2.6], "rev-vdW-DF2": [-7.6, -6.1, -5.1, -4.3], "optB88-vdW": [-4.3, -3.5, -2.9, -2.4], "HSE06-D3(BJ)": [-4.7, -3.8, -3.2, -2.7], "ωB97M-V": [-6.0, -4.8, -4.0, -3.4], "spread": [3.3, 2.6, 2.2, 1.9]}}]}, "run_times": ["placing of the adsorbate's starts, by geometry alone: 3 s on 4 vCPUs (Intel Xeon).", "relaxations with a learned potential, and not DFT, 2 runs (127 atoms): 1 to 67 s each on one shared H100.", "anneals by molecular dynamics, and relaxations with a learned potential, and not DFT, 3 runs (125 to 127 atoms): 48 to 54 s each on one shared H100.", "search for poses with the learned potential PET-MAD-S 1.6.0 and D3 (127 atoms): 1,707 s on 16 vCPUs (AMD EPYC).", "r²SCAN+rVV10 relaxation, with the learned potential PET-MAD choosing the steps, 16 runs (114 to 127 atoms): 35 to 367 s each on 16 vCPUs (AMD EPYC, Intel Xeon).", "r²SCAN+rVV10 single point, with a search for lower electronic states, 15 runs (114 to 127 atoms): 44 to 224 s each on 16 vCPUs (AMD EPYC, Intel Xeon).", "r²SCAN+rVV10 relaxation of a molecule in the DFT code, with the learned potential PET-MAD choosing the steps, 3 runs (2 to 13 atoms): 21 to 85 s each on 8 vCPUs (AMD EPYC, Intel Xeon).", "r²SCAN+rVV10 single point of a molecule in the DFT code, with a search for lower electronic states, 3 runs (2 to 13 atoms): 16 to 51 s each on 8 vCPUs (AMD EPYC, Intel Xeon).", "search for the step's paths with the learned potential PET-MAD and D3(BJ) (127 atoms): 8,040 s on 16 vCPUs (AMD EPYC).", "first guesses at the step's saddles with the learned potential PET-MAD and D3(BJ) (127 atoms): 681 s on 16 vCPUs (AMD EPYC).", "searches for saddles and their ends with a learned potential, and not DFT, 3 runs (127 atoms): 61 to 514 s each on one shared H100.", "turning groups about their bonds, with no energies: 4 s on 4 vCPUs (AMD EPYC).", "checks of the proposed structures with the learned potential PET-MAD and D3(BJ) (127 atoms): 225 s on 8 vCPUs (Intel Xeon).", "r²SCAN+rVV10 search for saddles and their ends in the DFT code, with the learned potential PET-MAD choosing the steps, 2 runs (127 atoms): 995 to 1,048 s each on 32 vCPUs (AMD EPYC, Intel Xeon).", "rev-vdW-DF2 single point of a molecule in the DFT code, with a search for lower electronic states, 3 runs (2 to 13 atoms): 15 to 54 s each on 8 vCPUs (AMD EPYC, Intel Xeon).", "optB88-vdW single point of a molecule in the DFT code, with a search for lower electronic states, 3 runs (2 to 13 atoms): 15 to 59 s each on 8 vCPUs (AMD EPYC, Intel Xeon).", "HSE06-D3(BJ) single point of a molecule in the DFT code, with a search for lower electronic states (13 atoms): 9 s on one H200.", "ωB97M-V single point of a molecule in the DFT code, with a search for lower electronic states (13 atoms): 17 s on one H200.", "HSE06-D3(BJ) single point of a molecule in the DFT code, with a search for lower electronic states, 2 runs (2 to 3 atoms): 16 to 45 s each on 8 vCPUs (Intel Xeon).", "ωB97M-V single point of a molecule in the DFT code, with a search for lower electronic states (2 atoms): 99 s on 8 vCPUs (Intel Xeon).", "rev-vdW-DF2 single point, with a search for lower electronic states, 4 runs (114 to 127 atoms): 44 to 176 s each on 16 vCPUs (AMD EPYC, Intel Xeon).", "optB88-vdW single point, with a search for lower electronic states, 4 runs (114 to 127 atoms): 48 to 175 s each on 16 vCPUs (AMD EPYC, Intel Xeon).", "HSE06-D3(BJ) single point, with a search for lower electronic states (114 atoms): 12 s on one H200.", "ωB97M-V single point, with a search for lower electronic states (114 atoms): 25 s on one H200.", "rev-vdW-DF2 single points on 4 structures in the DFT code, with a search for lower electronic states (127 atoms): 207 s on 16 vCPUs (AMD EPYC).", "optB88-vdW single points on 4 structures in the DFT code, with a search for lower electronic states (127 atoms): 601 s on 16 vCPUs (Intel Xeon).", "HSE06-D3(BJ) single points on 4 structures in the DFT code, with a search for lower electronic states (127 atoms): 3,342 s on 16 vCPUs (Intel Xeon).", "ωB97M-V single points on 4 structures in the DFT code, with a search for lower electronic states (127 atoms): 11,377 s on 16 vCPUs (Intel Xeon).", "HSE06-D3(BJ) single point, with a search for lower electronic states, 3 runs (124 to 127 atoms): 221 to 462 s each on 16 vCPUs (AMD EPYC, Intel Xeon).", "rev-vdW-DF2 single points on 3 structures in the DFT code, with a search for lower electronic states (127 atoms): 388 s on 16 vCPUs (Intel Xeon).", "optB88-vdW single points on 3 structures in the DFT code, with a search for lower electronic states (127 atoms): 177 s on 16 vCPUs (AMD EPYC).", "HSE06-D3(BJ) single points on 3 structures in the DFT code, with a search for lower electronic states (127 atoms): 1,871 s on 16 vCPUs (Intel Xeon).", "ωB97M-V single points on 3 structures in the DFT code, with a search for lower electronic states (127 atoms): 6,412 s on 16 vCPUs (Intel Xeon).", "r²SCAN+rVV10 force constants by finite differences in the DFT code, 14 runs (114 to 127 atoms): 182 to 2,266 s each on 16 vCPUs (AMD EPYC, Intel Xeon).", "r²SCAN+rVV10 force constants by finite differences in the DFT code, 3 runs (2 to 13 atoms): 27 to 432 s each on 8 vCPUs (AMD EPYC, Intel Xeon).", "ωB97M-V single point, with a search for lower electronic states (127 atoms): 1,445 s on 16 vCPUs (Intel Xeon).", "r²SCAN+rVV10 scan of a by-product's bond to the surface in the DFT code, with the learned potential PET-MAD choosing the steps (127 atoms): 311 s on 16 vCPUs (Intel Xeon)."]}